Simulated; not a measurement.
{"formula": "NbTe3", "space_group": "Cmcm", "property": "relaxed structure and formation energy", "method": {"name": "r²SCAN+rVV10", "program": "dft", "known_error": "On layered crystals in our tests, it missed measured formation enthalpies by 0.08 eV per atom and volumes by 1.9% on average. Its competing phases and elements may have used any of our builds. Put on one zero, their energies agreed within 0.13 meV per atom in nine of ten, but about one magnetic run in fifty ended in another state."}, "notes": ["A learned potential took the relaxation's first steps, and DFT finished it. No distortion of lower symmetry was looked for, except any that an order of spins or orbitals brings, so the crystal may be unstable against one.", "The values with spin–orbit coupling rest on a further run, with no atom moved. All the others leave it out.", "The hull is built from a list of measured and predicted phases of these elements, in the same method. Most of those were relaxed by a learned potential and then loosely by DFT, which in a few left the potential's cell as it was.", "In our tests the cohesive energies of 22 transition metals missed by 0.4 eV per atom on average, and a compound carries its elements' errors in proportion.", "The states at the Fermi level are averaged over about 0.1 eV.", "A label such as Te1 counts that element's sites, in the structure's order.", "The formation energy is relative to bcc Nb and trigonal Te."], "structure": {"cell": {"a": 5.934, "b": 20.105, "c": 3.71}, "sites": [["Nb", "4c", 0, 0.1666, 0.25], ["Te", "4c", 0, 0.7258, 0.25], ["Te", "8g", 0.2411, 0.9147, 0.25]], "relaxed_in": "r²SCAN+rVV10", "before_relaxation": {"source": "a calculated one from the Alexandria database", "space_group": "Cmcm", "cell": {"a": 6.032, "b": 20.522, "c": 3.681}, "sites": [["Nb", "4c", 0, 0.1669, 0.25], ["Te", "4c", 0, 0.7255, 0.25], ["Te", "8g", 0.2424, 0.9124, 0.25]]}}, "values": {"formation_energy_eV_per_atom": -0.38, "energy_above_hull_meV_per_atom": 65, "cohesive_energy_eV_per_atom": 3.95, "band_gap_eV": 0.0, "states_at_fermi_level_per_eV_per_atom": 0.35, "unenhanced_sommerfeld_coefficient_mJ_per_K2_per_mol_of_atoms": 0.83, "density_g_per_cm3": 7.14, "volume_Å3_per_atom": 27.66, "magnetic_order": "none", "formation_energy_with_spin_orbit_eV_per_atom": -0.376, "band_gap_with_spin_orbit_eV": 0.0, "states_at_fermi_level_with_spin_orbit_per_eV_per_atom": 0.35, "dimensions_of_bonding": 2, "is_polar": false, "nearest_neighbours_Å": {"Nb–Te": 2.85}, "neighbours": {"Nb": "8 Te (2 at 2.85, 4 at 2.86 and 2 at 3.20 Å)", "Te1": "4 Nb (2 at 2.85 and 2 at 3.20 Å, the nearest two 81° apart)", "Te2": "2 Nb at 2.86 Å and 2 Te at 2.86 and 3.07 Å"}, "shortest_distances_of_other_pairs_Å": {"Nb–Nb": 3.71}, "lowest_mixture_of_other_formulas": [{"formula": "NbTe4", "space_group": "P4/ncc", "share_of_atoms": 0.625, "formation_energy_eV_per_atom": -0.385, "structure_is_from": "the Materials Project"}, {"formula": "NbTe2", "space_group": "C2/m", "share_of_atoms": 0.375, "formation_energy_eV_per_atom": -0.547, "structure_is_from": "the Materials Project"}], "energy_above_that_mixture_meV_per_atom": 65}, "notes_on_the_results": {"notes": ["Through its 8 Te, Nb shares faces with 2 Nb, edges with 4 Nb, and corners with 2 Nb.", "The strongest bonds, judged by their lengths, form layers, and the shortest contact between those is Te–Te at 3.90 Å.", "Another structure of this formula, one built by analogy with a form of NbSe₃, in space group P2_1/m, lies 50 meV per atom below the crystal. That structure has a formation energy of −0.431 eV per atom and 27.6 Å³ per atom, and is listed with 24 atoms in its primitive cell. On its own mesh of k-points, that structure's gap is zero in r²SCAN+rVV10.", "No lower state came from starting with parallel or opposed spins."]}, "run_times": {"relaxation_and_ground_state": ["The learned potential PET-MAD, first guess at the structure, which DFT may not use (8 atoms): 13 s on 4 vCPUs (AMD EPYC).", "r²SCAN+rVV10 single point, 6 runs (8 atoms): from 12 s (144 k-points, light settings) to 25 s (144 k-points, spin-polarised, light settings) on 4 vCPUs (AMD EPYC), summing to 1.7 min.", "r²SCAN+rVV10 single point, 4 runs (16 atoms, 72 k-points, spin-polarised, light settings): 11 to 15 s each on 16 vCPUs (AMD EPYC), summing to 48 s.", "r²SCAN+rVV10 relaxation, 2 runs (8 atoms): 13 s (160 k-points, 8 steps) and 17 s (440 k-points, 6 steps) on 16 vCPUs (AMD EPYC).", "r²SCAN+rVV10 single point with band energies (8 atoms, 192 k-points, bands at 182 k-points): 11 s on 16 vCPUs (AMD EPYC).", "r²SCAN+rVV10 single point with density of states (8 atoms, 96 k-points, 768-point k-mesh for the density of states): 8 s on 16 vCPUs (AMD EPYC).", "r²SCAN+rVV10+SOC single point with density of states (8 atoms, 96 k-points, 768-point k-mesh for the density of states): 39 s on 16 vCPUs (AMD EPYC).", "Together these used 44 vCPU-minutes."]}}